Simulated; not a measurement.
{"material": "amorphous SiO₂/largely crystalline HfO₂ with an oxide layer of 75% V and 25% Nb", "family": "dipole layers between amorphous silica and largely crystalline hafnia", "design": {"dopant": "V", "codopant": "Nb", "share": 25}, "added_cations_1e14_per_cm2": {"Nb": 1.81, "V": 5.44}, "method": "Learned potentials made this structure. NEP89 quenched the two films, and PET-MAD relaxed them, and then, with every mass set to 25 u, melted the middle of the stack at 5000 K, held it at 3200 K for 4.5 ps, cooled it to 1400 K in 9 ps and then to 100 K, and relaxed it. r²SCAN at 500 eV (PAW, Γ point, dipole correction) then relaxed it for up to 12 steps, towards 0.12 eV/Å. Atoms tagged 0 stayed where the potentials put them, and those tagged 2 moved as one body. The undoped stacks' and crystalline oxides' values were calculated beforehand in the DFT code, with the same PAW files. A threshold shift is the vacuum step of a blank, which is the same stack with a layer of HfO₂, less this stack's.", "check_against_measurements": "This method missed its check: for six elements, differences between mean shifts were 0.32 V off, where 0.25 was allowed and predicting no change gives 0.44. That supports a large change's direction, and not its size. The other quantities are unchecked. No measured shift was compared for Nb. No measured shift was compared for V.", "limits": "There is no silicon channel, gate metal or fixed charge, and the layer was put at the interface by hand. The potentials have no explicit long-range electrostatics. PET-MAD's energies favour large dipoles more than r²SCAN's do, so it probably exaggerates differences between layers. The slab's free faces can set its gap. The melt's height is fixed by an assumed volume for each oxide, which the added thickness mostly repeats.", "note": "This is one small glass. Its step scatters from glass to glass by 0.6 to 1.2 V, depending on the layer, so only the mean of many is a prediction. A state's shares are as the DFT code divides it among the atoms, and another division would give other shares.", "zero_of_the_shifts": "The blank only adds HfO₂ to HfO₂, which should shift nothing, yet its vacuum step lies 0.26 ± 0.05 V from that of the stack with no layer, for an unknown cause. So the zero of these shifts is unsure by about that much, and those from the blank were mostly more negative than the measured ones.", "threshold_shift_of_all_cells_V": {"mean": -0.271, "standard_error": 0.072, "cells": 125, "mean_from_the_stack_with_no_layer": -0.012}, "r2SCAN": {"vacuum_step_hafnia_less_silica_eV": -1.461, "slab_gap_eV": 2.142, "highest_filled_state_shares": {"O": 0.96, "Si": 0.0, "Hf": 0.04, "V": 0.0, "Nb": 0.0}, "lowest_empty_state_shares": {"O": 0.23, "Si": 0.0, "Hf": 0.0, "V": 0.75, "Nb": 0.02}, "threshold_shift_V": -0.4, "largest_force_left_eV_per_angstrom": 0.115, "dopants": {"Nb": {"effective_coordination_number": 5.85, "oxygen_bond_angstrom": 1.992, "share_of_its_oxygens_on_Si": 0.0, "share_of_its_oxygens_on_Hf": 0.75}, "V": {"effective_coordination_number": 3.85, "oxygen_bond_angstrom": 1.733, "share_of_its_oxygens_on_Si": 0.1, "share_of_its_oxygens_on_Hf": 0.43}}, "Si_O_Si_bridges": 47, "oxygens_on_one_Si": 2, "O_O_bonds": 0}, "structure_from_the_learned_potentials": {"cell_angstrom": [10.5, 10.5, 30.0], "elements": "O O O O Si O Si O O O O O Si O O Si Si Si O Si Si O O O Si O Si O O Si O O O Si O O O O O Si Si O O Si O O O O O Si Si O O O O O O Si Si O Si O O O Si Si O O Si O O Si O Hf Hf O O O O O O O O O O O O Hf O O Hf Hf O O O Hf Hf O O Hf O Hf Hf O Hf Hf Hf Hf O O Hf O Hf O O O O O O O O O O Hf O O O O Hf Hf Hf Hf O O O O Hf O Hf O O Hf O O O O O O V O O O O O O O V O O Nb V O O V O O O O V Nb O V", "tags": "0100111100100001010001101111000100100000111011001000101111110001101011012121122222111221122212221112111211211122221211112111212221121222222121111111111111111111111111111111", "positions_angstrom": [[7.958, 3.794, 7.691], [6.185, 8.481, 10.026], [5.118, 6.359, 5.391], [9.864, 5.05, 6.14], [2.815, 9.886, 9.547], [0.829, 2.99, 9.88], [3.485, 4.096, 11.011], [6.064, 10.156, 11.982], [9.252, 0.925, 7.842], [0.346, 1.408, 5.709], [4.946, 3.937, 11.655], [6.62, 9.999, 7.705], [1.799, 3.466, 8.653], [5.679, 4.941, 7.48], [5.818, 0.955, 5.532], [1.198, 8.354, 11.56], [1.825, 1.175, 6.387], [5.807, 8.579, 11.603], [1.164, 7.209, 6.598], [4.845, 2.131, 6.082], [5.746, 4.946, 5.847], [6.545, 3.643, 9.737], [6.897, 2.248, 11.921], [1.703, 10.051, 6.392], [1.596, 1.983, 10.924], [4.378, 7.936, 11.938], [7.92, 6.449, 12.046], [8.712, 6.62, 13.483], [5.318, 7.782, 7.72], [0.31, 5.913, 7.172], [3.46, 8.271, 6.046], [2.641, 2.918, 11.731], [8.858, 8.914, 8.871], [5.643, 9.071, 8.654], [2.439, 9.174, 10.934], [2.117, 8.838, 8.471], [7.311, 4.863, 5.382], [4.976, 3.59, 5.33], [1.847, 2.175, 7.675], [2.095, 8.552, 6.872], [9.519, 7.518, 9.489], [0.402, 7.7, 10.313], [7.58, 0.568, 9.967], [9.296, 1.217, 6.213], [6.831, 7.598, 12.325], [3.228, 3.872, 9.39], [4.357, 10.012, 8.972], [9.771, 6.56, 8.197], [8.59, 6.776, 10.606], [6.4, 3.652, 8.164], [5.002, 7.804, 6.12], [8.697, 2.614, 5.636], [1.865, 7.381, 12.647], [8.28, 0.032, 5.663], [10.106, 0.176, 10.191], [8.606, 0.37, 12.381], [3.13, 5.622, 11.385], [8.886, 0.023, 9.136], [7.241, 0.712, 11.564], [8.314, 2.265, 19.089], [6.719, 10.214, 6.067], [3.318, 1.574, 5.809], [5.481, 2.404, 7.592], [0.655, 1.386, 12.099], [10.104, 0.194, 11.821], [8.514, 4.124, 6.194], [2.372, 0.907, 9.941], [6.064, 8.851, 5.443], [6.486, 3.7, 11.336], [7.368, 4.914, 11.944], [1.253, 4.799, 7.904], [3.368, 6.781, 12.5], [6.267, 2.4, 22.846], [6.85, 9.417, 20.714], [7.731, 2.397, 24.238], [6.954, 2.179, 16.338], [7.991, 4.04, 20.782], [1.014, 5.9, 22.849], [1.014, 9.404, 22.846], [1.016, 2.403, 22.856], [8.989, 9.413, 22.648], [3.778, 7.654, 24.605], [9.124, 2.108, 14.743], [5.5, 4.041, 21.066], [0.899, 4.585, 18.601], [6.584, 4.145, 24.668], [3.741, 9.414, 22.649], [9.563, 0.596, 19.285], [0.498, 2.202, 19.011], [3.776, 4.152, 24.615], [5.154, 7.648, 23.139], [7.736, 5.897, 24.237], [3.344, 9.285, 18.988], [1.339, 7.652, 24.658], [8.992, 2.401, 22.656], [5.148, 0.65, 23.138], [4.376, 4.29, 19.412], [5.303, 7.802, 21.092], [3.12, 2.683, 19.03], [10.398, 0.653, 23.14], [5.895, 8.836, 19.076], [9.469, 3.963, 19.284], [1.814, 9.428, 20.594], [6.589, 7.648, 24.664], [1.531, 5.872, 20.292], [3.965, 0.74, 18.596], [7.736, 9.402, 24.235], [1.748, 2.445, 20.688], [5.562, 0.625, 20.99], [0.294, 0.742, 21.058], [2.486, 5.9, 24.235], [6.263, 9.399, 22.849], [2.485, 2.401, 24.243], [9.024, 4.152, 24.612], [0.755, 6.991, 18.44], [1.332, 0.65, 24.667], [8.088, 0.507, 20.731], [5.389, 0.118, 17.398], [3.222, 5.97, 18.808], [2.74, 4.324, 20.771], [9.023, 0.649, 24.613], [8.915, 5.931, 19.444], [0.206, 4.132, 20.992], [7.198, 5.87, 20.776], [6.581, 0.65, 24.664], [3.9, 6.275, 13.939], [3.774, 0.653, 24.611], [1.335, 4.154, 24.67], [10.401, 7.653, 23.136], [6.933, 2.247, 20.71], [6.606, 9.049, 17.164], [10.4, 4.149, 23.144], [7.978, 7.75, 20.799], [8.991, 5.903, 22.652], [9.028, 7.654, 24.605], [3.743, 5.898, 22.652], [2.485, 9.405, 24.233], [3.741, 2.405, 22.657], [5.148, 4.146, 23.143], [5.319, 4.238, 17.363], [6.265, 5.896, 22.853], [9.57, 7.83, 19.338], [0.249, 7.587, 20.989], [0.387, 9.506, 19.19], [8.349, 4.694, 15.25], [0.176, 9.303, 12.384], [6.233, 6.444, 14.932], [7.948, 4.344, 17.791], [6.657, 3.299, 17.624], [8.279, 9.348, 18.682], [2.772, 0.694, 20.459], [8.126, 7.491, 16.344], [9.341, 0.833, 17.172], [2.751, 7.559, 20.619], [2.775, 7.0, 16.185], [0.022, 4.063, 13.646], [1.72, 2.756, 17.462], [2.537, 1.254, 17.178], [5.716, 5.994, 19.414], [1.584, 5.853, 17.079], [7.875, 6.399, 15.064], [5.164, 7.574, 17.127], [0.274, 5.386, 15.929], [8.309, 1.116, 15.899], [5.725, 2.475, 19.04], [4.539, 8.71, 14.868], [2.594, 4.106, 16.819], [0.423, 2.87, 16.377], [9.885, 3.809, 15.047], [4.363, 7.593, 19.376], [7.545, 10.14, 15.591], [4.412, 7.236, 15.409]]}, "structure_after_r2SCAN": {"cell_angstrom": [10.5, 10.5, 30.0], "elements": "O O O O Si O Si O O O O O Si O O Si Si Si O Si Si O O O Si O Si O O Si O O O Si O O O O O Si Si O O Si O O O O O Si Si O O O O O O Si Si O Si O O O Si Si O O Si O O Si O Hf Hf O O O O O O O O O O O O Hf O O Hf Hf O O O Hf Hf O O Hf O Hf Hf O Hf Hf Hf Hf O O Hf O Hf O O O O O O O O O O Hf O O O O Hf Hf Hf Hf O O O O Hf O Hf O O Hf O O O O O O V O O O O O O O V O O Nb V O O V O O O O V Nb O V", "tags": "0100111100100001010001101111000100100000111011001000101111110001101011012121122222111221122212221112111211211122221211112111212221121222222121111111111111111111111111111111", "positions_angstrom": [[7.958, 3.794, 7.691], [6.215, 8.476, 10.019], [5.118, 6.359, 5.391], [9.864, 5.05, 6.14], [2.822, 9.869, 9.548], [0.841, 2.979, 9.885], [3.501, 4.093, 10.981], [6.149, 10.085, 12.023], [9.252, 0.925, 7.842], [0.346, 1.408, 5.709], [4.954, 3.936, 11.636], [6.62, 9.999, 7.705], [1.799, 3.466, 8.653], [5.679, 4.941, 7.48], [5.818, 0.955, 5.532], [1.237, 8.314, 11.583], [1.825, 1.175, 6.387], [5.893, 8.526, 11.61], [1.164, 7.209, 6.598], [4.845, 2.131, 6.082], [5.746, 4.946, 5.847], [6.54, 3.562, 9.727], [6.866, 2.188, 11.937], [1.703, 10.051, 6.392], [1.627, 1.966, 10.909], [4.439, 7.938, 11.925], [7.954, 6.344, 11.957], [8.881, 6.359, 13.318], [5.318, 7.782, 7.72], [0.31, 5.913, 7.172], [3.46, 8.271, 6.046], [2.675, 2.906, 11.701], [8.858, 8.914, 8.871], [5.643, 9.071, 8.654], [2.46, 9.144, 10.934], [2.117, 8.838, 8.471], [7.311, 4.863, 5.382], [4.976, 3.59, 5.33], [1.847, 2.175, 7.675], [2.095, 8.552, 6.872], [9.531, 7.519, 9.479], [0.396, 7.672, 10.352], [7.602, 0.554, 9.978], [9.296, 1.217, 6.213], [6.903, 7.507, 12.326], [3.236, 3.862, 9.367], [4.357, 10.012, 8.972], [9.771, 6.56, 8.197], [8.572, 6.731, 10.525], [6.4, 3.652, 8.164], [5.002, 7.804, 6.12], [8.697, 2.614, 5.636], [1.957, 7.36, 12.671], [8.28, 0.032, 5.663], [10.13, 0.143, 10.19], [8.653, 0.355, 12.378], [3.153, 5.63, 11.322], [8.901, 0.02, 9.136], [7.278, 0.674, 11.576], [9.093, 1.58, 19.019], [6.719, 10.214, 6.067], [3.318, 1.574, 5.809], [5.481, 2.404, 7.592], [0.713, 1.336, 12.079], [10.15, 0.16, 11.82], [8.514, 4.124, 6.194], [2.386, 0.889, 9.928], [6.064, 8.851, 5.443], [6.477, 3.627, 11.318], [7.391, 4.828, 11.882], [1.253, 4.799, 7.904], [3.456, 6.754, 12.458], [6.987, 1.691, 22.712], [7.553, 8.728, 20.62], [8.452, 1.689, 24.105], [7.617, 1.453, 16.21], [8.718, 3.37, 20.659], [1.734, 5.192, 22.716], [1.734, 8.696, 22.712], [1.736, 1.695, 22.722], [9.71, 8.705, 22.515], [4.498, 6.945, 24.471], [9.802, 1.57, 14.642], [6.227, 3.339, 20.94], [1.658, 3.833, 18.484], [7.304, 3.437, 24.534], [4.461, 8.706, 22.516], [10.293, -0.123, 19.13], [1.246, 1.479, 18.862], [4.496, 3.443, 24.482], [5.874, 6.94, 23.006], [8.456, 5.188, 24.104], [4.014, 8.556, 18.833], [2.059, 6.944, 24.524], [9.712, 1.692, 22.523], [5.868, -0.058, 23.004], [5.125, 3.568, 19.272], [6.069, 7.056, 20.948], [3.874, 1.961, 18.881], [11.118, -0.055, 23.007], [6.608, 8.212, 18.963], [10.191, 3.287, 19.159], [2.539, 8.687, 20.462], [7.309, 6.94, 24.53], [2.292, 5.159, 20.191], [4.559, 0.006, 18.395], [8.456, 8.693, 24.101], [2.482, 1.731, 20.55], [6.312, -0.055, 20.887], [1.011, 0.049, 20.919], [3.206, 5.192, 24.101], [6.983, 8.691, 22.716], [3.205, 1.693, 24.11], [9.744, 3.444, 24.478], [1.476, 6.238, 18.387], [2.052, -0.058, 24.534], [8.819, -0.227, 20.566], [6.046, -0.525, 17.247], [3.954, 5.245, 18.675], [3.492, 3.598, 20.635], [9.743, -0.059, 24.48], [9.577, 5.236, 19.266], [0.943, 3.433, 20.864], [7.914, 5.199, 20.65], [7.301, -0.058, 24.53], [4.142, 6.156, 13.794], [4.494, -0.055, 24.478], [2.056, 3.446, 24.536], [11.121, 6.945, 23.002], [7.694, 1.556, 20.601], [7.244, 8.412, 17.029], [11.12, 3.441, 23.01], [8.722, 7.074, 20.657], [9.711, 5.194, 22.518], [9.748, 6.946, 24.472], [4.464, 5.19, 22.518], [3.205, 8.696, 24.1], [4.461, 1.697, 22.524], [5.868, 3.438, 23.01], [6.108, 3.58, 17.206], [6.985, 5.188, 22.719], [10.278, 7.124, 19.219], [0.986, 6.881, 20.868], [1.112, 8.785, 19.066], [8.97, 4.19, 14.99], [0.215, 9.27, 12.403], [6.548, 5.63, 14.842], [8.81, 3.566, 17.534], [7.419, 2.617, 17.476], [9.032, 8.634, 18.449], [3.484, -0.031, 20.311], [8.526, 6.787, 16.148], [10.039, 0.226, 17.034], [3.508, 6.839, 20.483], [3.436, 6.412, 16.171], [0.721, 3.547, 13.61], [2.379, 2.091, 17.334], [3.151, 0.551, 17.031], [6.455, 5.28, 19.265], [2.324, 5.164, 16.998], [8.246, 5.758, 14.864], [5.759, 6.915, 17.127], [0.929, 4.736, 15.897], [9.017, 0.47, 15.754], [6.532, 1.853, 18.912], [5.45, 8.172, 14.952], [3.298, 3.441, 16.686], [1.11, 2.236, 16.248], [10.539, 3.266, 14.978], [5.111, 6.886, 19.2], [8.286, 9.475, 15.467], [5.04, 6.672, 15.3]]}, "run_times": ["melt and quench of 2 cells with the learned potential PET-MAD, 64 runs (172 atoms): 3,737 to 7,446 s each on 4 vCPUs (AMD EPYC, Intel Xeon).", "r²SCAN relaxation, 128 runs (172 atoms): 113 to 1,363 s each on 16 vCPUs (AMD EPYC, Intel Xeon).", "HSE06 single point, 4 runs (172 atoms): 660 to 1,230 s each on 16 vCPUs (AMD EPYC, Intel Xeon)."]}